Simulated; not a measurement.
{"step": "Mo((CH3)3CN)2(N(CH3)2)2* → Mo((CH3)3CN)(N(CH3)2)2* + (CH3)3CN*", "covered_by": "I*, 6 in the cell, or 3.6 a nm²", "face": "tetragonal MoSi₂(112)", "about": "Part of a network of reactions for the thermal atomic layer deposition of MoSi2 on itself. The slab was cut from the crystal at rev-vdW-DF2's lattice (a = 3.215, c = 7.867 Å), and is 8.3 Å thick, with its lowest 57% of atoms held and Si outermost. In rev-vdW-DF2 it had the lowest surface energy of 19 endings of 9 low-index faces that aren't polar, each in its smallest cell, at chemical potentials midway between those of the film's equilibria with its two neighbouring solids. In rev-vdW-DF2's tests of this slab with Cl, CO and an adatom, a finer k-mesh than the energies' moved an energy of adsorption by up to 0.02 eV (1.8%), a wider cell (where the site was the same) by 0.03 eV (2.3%), and more held layers by 0.09 eV (7.4%), where the percentages are of those energies' mean size. Its outer atoms shift off their symmetric places, in patterns that lie within 0.02 eV a cell of one another. The film is taken to be this form of the crystal, though it may grow in another, or be amorphous.", "method": "Plane-wave PAW DFT in our DFT code. rev-vdW-DF2 made the structures and vibrations, from starts that learned potentials proposed, and r²SCAN+rVV10, optB88-vdW and RPBE are single points on those structures. optB88-vdW is close kin to rev-vdW-DF2, so their agreement shows little. RPBE has no dispersion, so it binds large fragments too weakly, to the slab and to each other. A star marks what is adsorbed. Energies are electronic, with no zero-point energy unless they say so. PET-MAD ran with D3 dispersion. The slab is Mo32Si80, with its lowest 64 atoms held, in a cell of 1.65 nm² by 27.5 Å, with a dipole correction. Its k-mesh is 2×2 shifted for structures and 2×2 shifted for energies, which are extrapolated from a Gaussian smearing of 0.2 eV. Each energy had a search for lower electronic states. rev-vdW-DF2's also tested for a magnet, and the other methods have spin only where it found one. In a bond or a structure the slab's atoms are marked (s) and the layer's (l), and z is from the slab's highest atom under the layer alone. Atoms count as bonded within 1.22 times the sum of their covalent radii plus 0.1 Å, and hollows of different stacking aren't told apart. Wavenumbers are with the slab held still, so by the reduced mass the stretch of a bond to one of its atoms is too low, by up to about half where that atom is much the lighter. The layer is held still too, so the stretch of a heavy atom's bond to one of its light atoms can be several times too low. The layer's copies are spectators, and whatever the equation names is added to them. Every structure has that same count, which stay whole on the slab but are arranged anew, and its energy is taken against the layer alone, as its own search arranged it, which needn't be the lowest way. What is added can squeeze the spectators into the rest of a small cell, which can cost more than on a wide face at this coverage. Only a metal atom that is added, bare or in a complex, may bond to spectators, and not if one of its ligands is their like. Any other bond to one counts as another species, and so as another step. Whether such a layer would form, or last at a process's temperature, isn't tested here. Each reactant and product is at its lowest found, in a cell of its own with the whole layer. But Mo((CH3)3CN)2(N(CH3)2)2* was sought by landing the free molecule, so a lower form may lie behind a barrier. A path may pass through such a form, and the values still count from the given one.", "the_layer_alone_in_rev-vdW-DF2": {"copies_by_their_bonds": {"I to 1 Si": 6}}, "search": "The learned potential PET-MAD began 18 scans and 40 guesses with the bonds half made, tried tops in 112 further arrangements of the spectators, and refined the lowest. DFT tried 1 of its lowest paths, and a lower one may exist. Moves between sites, of the spectators too, are taken to be faster than the step.", "known_errors": ["Against 15 barriers of small molecules on Ru, Rh, Ir and NiAl, derived from measurements (three are those of functionals that match molecular beams, one of them RPBE), the mean absolute error was 0.41 eV (46% of the mean size) in rev-vdW-DF2, 0.50 (55%) in r²SCAN+rVV10, 0.35 (39%) in optB88-vdW and 0.16 (18%) in RPBE. On average rev-vdW-DF2 put the 7 from the gas 0.56 eV (77%) too low, the 5 splittings on the surface 0.29 eV (31%) too low and the 3 recombinations 0.28 eV (22%) too high. In rev-vdW-DF2, 29 differences between them of over 0.2 eV (0.87 on average) were 58% off, and 86% had the right sign. So rev-vdW-DF2 missed our pass mark (0.2 eV and 25%, with differences under 50% off and 85% right in sign). RPBE met it. Trends between faces are barely tested. No measured case had a halogen, a precursor or a large ligand, or was on Mo or a silicide.", "In all 26 whole reactions that were checked against tabulated enthalpies (of metal halides, carbonyls and RuO₄), all four methods put the way from the gaseous precursor to the film too far uphill, by a mean 1.6 to 1.9 eV a molecule (47% to 57% of the mean size). Their spread doesn't show this error, and how it's shared among the steps is unknown.", "That check is of clean faces. Among spectators only two values were checked, water's binding among O on Ru and CO's barrier to burning among O on Rh (with 0.44 of a layer, against the measured 0.5), and the mean absolute error was 0.18 eV (20% of the mean size) in rev-vdW-DF2, 0.33 (37%) in r²SCAN+rVV10, 0.18 (21%) in optB88-vdW and 0.27 (30%) in RPBE. These are too few for a pass.", "A lower arrangement may exist. A fragment that is no step's reactant has seldom had such a start.", "Of 161 random states and tops on covered faces, a search twice as long from another seed found one lower by over 0.1 eV for 29 (18%), by 1.12 eV at most, and only a higher one for 25. It found one for 1 of the 2 that had none.", "In 14 random cases with no spin in the narrower cells, VASP's r²SCAN+rVV10 gave the saddles' heights over their two ends within 0.008 eV of this program's on average (1.0% of their mean size), and 0.04 eV at worst."], "outcome": "The top is a saddle that was converged on DFT's forces, with a negative curvature along its mode. DFT relaxations from its two sides gave the structures before and after it. Those could stop at 0.05 eV/Å, so either may be a shelf and no true minimum.", "top_above_the_reactants_eV": {"covered": {"rev-vdW-DF2": 2.29, "r²SCAN+rVV10": 2.51, "optB88-vdW": 2.25, "RPBE": 2.97, "range": "0.72 eV, 29% of their mean size (0.26 eV without RPBE)"}}, "top_above_the_free_molecule_eV": {"covered": {"rev-vdW-DF2": -0.35, "r²SCAN+rVV10": -0.6, "optB88-vdW": -0.6, "RPBE": 4.24, "range": "4.84 eV, 334% of their mean size (0.25 eV without RPBE)", "signs": "differ, but only by RPBE's"}}, "entrance": "PET-MAD pressed the molecule through the layer onto the slab and lifted it off in several ways, and DFT relaxed only the highest point of the lowest one or two, with the height of its centre held and springs that keep its bonds from stretching far, which can raise it. A point whose layer then moved by over 0.8 Å is passed over, so the easiest way in may be lower. It lay 3.2 Å from the slab, and at -0.61 eV against the free molecule in rev-vdW-DF2. So no clear barrier over the gas was seen, but the potential may hide one further in. The layer moved by up to 0.5 Å in that relaxation, so a point further in may lie higher.", "rates": {"about": "By transition-state theory, at kT/h over the highest in free energy of the top and the two sides, with no tunnelling, diffusion or count of equivalent paths. Where two fragments meet, a constant is per site, and is to be multiplied by both coverages. The adsorbate's atoms vibrate harmonically on a rigid slab, with imaginary modes and those under 50 cm⁻¹ raised to that, which understates the entropy of what is loosely bound. They leave out the layer's own vibrations and the entropy of its arrangements. The products apart have no energy here, so no rise to them is counted.", "°C": [200, 300, 400], "forward": {"rev-vdW-DF2_zero_point_change_to_the_top_eV": -0.07, "rev-vdW-DF2_prefactor_over_the_top_at_300_°C_per_s": "3.6e+12", "log10_rate_constant_per_s": {"rev-vdW-DF2": [-11.0, -6.9, -4.0], "r²SCAN+rVV10": [-13.4, -8.9, -5.6], "optB88-vdW": [-10.6, -6.5, -3.7], "RPBE": [-18.4, -12.9, -9.1], "range": [7.8, 6.4, 5.4], "range_without_RPBE": [2.8, 2.4, 1.9]}}, "from_the_gas": {"about": "Of an ideal gas that is trapped at every collision, and then either leaves or takes this step, on 15 sites a nm². It assumes a free way to where the path begins, which may be a ready hole in the layer, so the real chance may be orders of magnitude lower.", "collisions_per_site_and_s_at_10_Pa": [4500.0, 4100.0, 3700.0], "log10_chance_per_collision_if_the_way_in_is_free": {"rev-vdW-DF2": [-9.0, -9.4, -9.6], "r²SCAN+rVV10": [-6.3, -7.2, -7.7], "optB88-vdW": [-6.2, -7.1, -7.7], "RPBE": [-57.9, -49.7, -44.0], "range": [51.7, 42.6, 36.3], "range_without_RPBE": [2.8, 2.3, 1.9]}}}, "in_rev-vdW-DF2": {"apart": {"Mo((CH3)3CN)2(N(CH3)2)2*": "N to 1 Si (×2)"}, "along_the_path": {"before": {"eV_against_the_top_on_the_structures_mesh": -1.57, "parting_Mo1–N15_Å": 2.03, "bonded": "Mo to 2 Si; N to 1 Si (×2)"}, "top": {"eV_against_the_top_on_the_structures_mesh": 0.0, "parting_Mo1–N15_Å": 3.06, "bonded": "Mo to 2 Si; N to 2 Si; N to 1 Si"}, "after": {"eV_against_the_top_on_the_structures_mesh": -1.28, "parting_Mo1–N15_Å": 4.36, "bonded": "Mo to 2 Si; N to 1 Mo and 2 Si; N to 1 Si"}}, "at_the_top": {"bonds_to_the_slab_Å": {"Mo1–Si(s)": [2.48, 3.04], "N15–Si(s)": [1.75, 2.25], "N43–Si(s)": [1.89]}, "own_bonds_Å": {"C2–C6": 1.53, "C6–C7": 1.53, "C6–C11": 1.53, "C6–N15": 1.51, "C16–C20": 1.53, "C20–C21": 1.54, "C20–C25": 1.54, "Mo1–N29": 1.74, "C20–N29": 1.46, "Mo1–N34": 1.98, "C30–N34": 1.47, "N34–C35": 1.45, "Mo1–N43": 2.16, "C39–N43": 1.49, "N43–C44": 1.48}, "bader_charge_e": -1.02, "bader_charges_e": {"Mo1": 1.62, "C2": -0.01, "C6": 0.32, "C7": 0.01, "C11": 0.01, "N15": -1.51, "C16": 0.02, "C20": 0.36, "C21": 0.03, "C25": 0.03, "N29": -0.97, "C30": 0.31, "N34": -1.03, "C35": 0.29, "C39": 0.28, "N43": -1.34, "C44": 0.27}, "work_function_eV": {"the_layer_alone": 5.31, "with_it": 4.15}, "wavenumbers_cm-1": "178i 51 59 68 79 95 109 112 119 129 140 154 155 171 178 193 209 211 214 225 231 244 247 261 265 273 283 290 309 317 318 324 340 342 348 358 361 370 392 402 450 470 483 502 503 539 552 562 564 784 787 882 888 897 902 904 908 931 931 932 991 1006 1008 1010 1013 1018 1042 1060 1087 1096 1112 1121 1129 1138 1167 1180 1186 1193 1194 1211 1213 1330 1333 1339 1342 1361 1370 1372 1374 1391 1396 1397 1411 1411 1412 1414 1415 1417 1420 1426 1431 1432 1434 1436 1437 1442 1444 1445 1451 1452 1468 2850 2887 2922 2936 2937 2940 2941 2945 2951 2951 2957 2958 2984 3006 3006 3010 3011 3017 3021 3024 3027 3032 3040 3052 3055 3057 3064 3067 3068 3077", "to_the_nearest_spectators_Å": ["H46–I(l) 2.79", "H18–I(l) 2.80", "H37–I(l) 2.82"]}}, "notes": ["Mo((CH3)3CN)2(N(CH3)2)2* is bound differently on the clean face (Mo to 1 Mo and 2 Si; N to 1 Si (×2)), so the two faces' values are of unlike states.", "The clean face's top is no saddle.", "In RPBE the reactant lies above the free molecule at this structure, so barriers and rates from that state mean little there."], "notes_on_the_results": {"doubts": ["The top, with the layer, moves an atom of the slab by about 1.0 Å, so it doesn't simply lie on the face as that was cut."]}, "run_times": ["a search for a fragment's layers with the learned potential PET-MAD (132 atoms): 2,333 s on 16 vCPUs (AMD EPYC).", "anneals by molecular dynamics, and relaxations with a learned potential, and not DFT (118 atoms): 35 s on one shared H100.", "relaxations with a learned potential, and not DFT (118 atoms): 1 s on one shared H100.", "rev-vdW-DF2 relaxation of a slab in our DFT code, 5 runs (118 atoms): 95 to 325 s each on 16 vCPUs (AMD EPYC, Intel Xeon).", "rev-vdW-DF2 single point on a slab in our DFT code, with a search for lower electronic states, 4 runs (118 to 165 atoms): 40 to 238 s each on 16 vCPUs (AMD EPYC).", "a search for a fragment's poses with the learned potential PET-MAD (159 atoms): 3,012 s on 16 vCPUs (AMD EPYC).", "a search for a step's saddles with the learned potential PET-MAD, 2 runs (159 to 165 atoms): 4,918 to 6,209 s each on 16 vCPUs (Intel Xeon).", "a search for a fragment's poses among spectators with the learned potential PET-MAD (165 atoms): 2,380 s on 16 vCPUs (AMD EPYC).", "rev-vdW-DF2 search for a saddle and its ends in our DFT code, with the learned potential PET-MAD choosing the steps (165 atoms): 2,542 s on 16 vCPUs (Intel Xeon).", "r²SCAN+rVV10 single point on a slab in our DFT code, with a search for lower electronic states, 2 runs (118 to 165 atoms): 146 to 405 s each on 16 vCPUs (AMD EPYC, Intel Xeon).", "optB88-vdW single point on a slab in our DFT code, with a search for lower electronic states, 2 runs (118 to 165 atoms): 84 to 112 s each on 16 vCPUs (Intel Xeon).", "RPBE single point on a slab in our DFT code, with a search for lower electronic states, 2 runs (118 to 165 atoms): 78 to 85 s each on 16 vCPUs (Intel Xeon).", "rev-vdW-DF2 force constants of an adsorbate by finite differences in our DFT code, 8 runs (165 atoms): 748 to 3,017 s each on 16 vCPUs (AMD EPYC, Intel Xeon)."]}